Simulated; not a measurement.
{"formula": "BaHf(AsO4)2", "space_group": "C2/m", "property": "lattice thermal conductivity", "of": {"temperature_K": 300}, "method": {"name": "harmonic phonons by finite displacements in r²SCAN", "program": "Our DFT code for the forces and phonopy 4.13 for the interpolation, with our own scripts for the force constants and sums", "known_error": "In our tests of r²SCAN, 11 of 136 crystals with a measured structure had an imaginary mode, and in 7 crystals whose lowest mode was at 20i to 73i cm⁻¹, VASP's lay within 9 cm⁻¹ of it."}, "notes": ["Wavevectors q are in the reciprocal axes of the conventional cell.", "The values leave out spin–orbit coupling.", "The remaining notes are on the crystal's structure and ground state.", "The gap in r²SCAN is typically 20 to 30% too narrow, by our tests."], "caution": "Some of these results are doubtful; see the notes after them.", "values": {"conductivity_W_per_m_K": null}, "structure": {"cell": {"a": 8.609, "b": 5.567, "c": 7.973, "beta": 93.61}, "sites": [["Ba", "2a", 0, 0, 0], ["Hf", "2c", 0, 0, 0.5], ["As", "4i", 0.3688, 0, 0.7162], ["O", "4i", 0.2328, 0, 0.5562], ["O", "4i", 0.3074, 0, 0.9091], ["O", "8j", 0.0194, 0.252, 0.3083]], "relaxed_in": "r²SCAN", "starting_structure": "a calculated one, made by putting other elements into a structure from the Materials Project or the Crystallography Open Database and relaxing it with the learned potential PET-OMat"}, "ground_state": {"method": "r²SCAN", "program": "our DFT code", "energy_above_hull_meV_per_atom": 0, "magnetic_order": "none"}, "notes_on_the_results": {"notes": ["No conductivity was calculated, since the Boltzmann equation needs every phonon to be real.", "There are imaginary modes at 3 of the 6 wavevectors that were calculated. The lowest calculated mode is 42i cm⁻¹ at q = (1, 0, 1/2). It has 69% of its kinetic energy on Ba and 29% on O, and moves the atoms mostly along b. Ba moves furthest. So the crystal would distort at 0 K, unless zero-point motion prevents it. Heat can make such a structure stable, which harmonic phonons can't show."]}, "run_times": {"this_property": ["Our DFT code, r²SCAN single point, 101 runs: from 13 s (12 atoms, 64 k-points) to 39 s (24 atoms, 32 k-points) on 4 vCPUs (AMD EPYC), summing to 48 min.", "Our DFT code, r²SCAN DFPT permittivity and Born charges with their ground state (12 atoms, 48 k-points, further k-points of its own for the field's response): 16 s on 16 vCPUs (AMD EPYC).", "phonopy, phonon spectrum and thermal properties from given force constants (12 atoms): 3 s on 4 vCPUs (AMD EPYC).", "phonopy, phonon density of states from given force constants (12 atoms): 3 s on 4 vCPUs (AMD EPYC).", "Together these used 3.3 vCPU-hours."]}}